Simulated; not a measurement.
{"formula": "Ti2NbPtN", "space_group": "P4/mmm", "property": "plasma frequency and Fermi velocity", "method": {"name": "r²SCAN", "program": "The DFT code and BoltzTraP2 26.3.1", "known_error": "In our tests on 28 metals, its plasma frequencies missed the measured ones by 13% in the median and were mostly too high, most of all in the magnets Fe and FeSn, at 1.7 and 2.6 times the measured."}, "notes": ["BoltzTraP2 interpolated the bands from 270 irreducible k-points. The sums over the Fermi surface are at 300 K, without spin–orbit coupling. The plasma frequency is Drude's, unscreened. All electrons are taken to have one mean free path λ, which isn't calculated. Correlations that make electrons heavier are left out.", "These are the figures of the magnetic order that is given, and can change much with that order."], "caution": "The crystal's structure or ground state is in some doubt; see the notes after the results.", "structure": {"cell": {"a": 4.085, "c": 4.213}, "sites": [["Ti", "2e", 0, 0.5, 0.5], ["Nb", "1a", 0, 0, 0], ["Pt", "1c", 0.5, 0.5, 0], ["N", "1b", 0, 0, 0.5]], "relaxed_in": "r²SCAN", "starting_structure": "a calculated one from the Alexandria database"}, "values": {"plasma_frequency_eV": 3.63, "rms_fermi_velocity_1e5_m_per_s": 3.6, "resistivity_times_mean_free_path_1e-16_ohm_m2": 15.0, "lowest_plasma_frequency_eV": 3.42, "highest_plasma_frequency_eV": 4.01, "resistivity_times_mean_free_path_along_best_axis_1e-16_ohm_m2": 12.1, "resistivity_times_mean_free_path_along_worst_axis_1e-16_ohm_m2": 17.0, "spin_polarisation_of_current_percent": -9}, "ground_state": {"method": "r²SCAN", "program": "dft", "energy_above_hull_meV_per_atom": 90, "magnetic_order": "ferromagnetic"}, "notes_on_the_results": {"notes": ["The plasma frequency is 3.42 eV in the ab plane and 4.01 along c, with a root mean square of 3.63.", "The resistivity times λ is 17.0 × 10⁻¹⁶ Ω m² in the ab plane and 12.1 along c, with a harmonic mean of 15.0.", "The mean plasma frequency is 2.45 eV for the majority spin and 2.68 eV for the minority spin, which add in squares. In these sums the two spins have 0.36 and 0.19 states per eV and atom, with root-mean-square velocities of 3.00 and 4.53 × 10⁵ m/s. With one relaxation time, the current's spin polarisation is 9%, in favour of the minority spin.", "The remaining notes are on the crystal's structure and ground state.", "DFT often gives a metal weak moments that the real one lacks, so this one's may not be real."]}, "run_times": {"this_property": ["r²SCAN single point with band energies (5 atoms, 1,152 k-points, bands at 112 k-points, spin-polarised): 28 s on 4 vCPUs (Intel Xeon).", "r²SCAN single point with band energies, 2 runs (5 atoms, 1,152 k-points, spin-polarised): 7 s (bands at 320 k-points) and 9 s (bands at 270 k-points) on 16 vCPUs.", "BoltzTraP2, band interpolation and Boltzmann transport, 2 runs (5 atoms, 13 bands): 9 s (112 irreducible k-points) and 10 s (270 irreducible k-points) on 4 vCPUs (AMD EPYC).", "Together these used 7.4 vCPU-minutes."]}}